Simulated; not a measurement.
{"formula": "Fe6IrPt5", "space_group": "Immm", "property": "relaxed structure and formation energy", "method": {"name": "r²SCAN", "program": "our DFT code", "known_error": "On magnetic metals in our tests, it missed measured formation enthalpies by 0.08 eV per atom and volumes by 2% on average. Its competing phases and elements may have used any of our builds. Put on one zero, their energies agreed within 0.13 meV per atom in nine of ten, but about one magnetic run in fifty ended in another state."}, "notes": ["A learned potential took the relaxation's first steps, and DFT finished it. No distortion of lower symmetry was looked for, except any that an order of spins or orbitals brings, so the crystal may be unstable against one.", "The values with spin–orbit coupling rest on a further run, with no atom moved and the spins started along c. All the others leave it out. In our tests on six compounds, our DFT code and VASP differed by 0.01 eV per atom on average in the coupling's effect on the formation energy.", "The hull is built from a list of measured and predicted phases of these elements, in the same method. Most of those were relaxed by a learned potential and then loosely by DFT, which in a few left the potential's cell as it was.", "In our tests the cohesive energies of 22 transition metals missed by 0.4 eV per atom on average, and a compound carries its elements' errors in proportion.", "The states at the Fermi level are averaged over about 0.1 eV.", "A label such as Fe1 counts that element's sites, in the structure's order.", "The formation energy is relative to ferromagnetic bcc Fe, fcc Ir and fcc Pt.", "Our list of phases has no other structure of this formula, so none was compared.", "r²SCAN puts the magnetic metals Cr, Fe and Co too low in energy beside many of their compounds, so one that has been made can seem unstable, most of all where that element is among its competing phases. In our tests, the formation energies of CoSb, Co₂P, Zr₂Co, HfCo₂, FeGe, FeSi and Cr₃Si lay about 0.1 to 0.2 eV per atom above measured ones, but those of Pt's alloys with Cr or Fe (CrPt₃, FePt, FePt₃ and Fe₃Pt) lay about as far below.", "r²SCAN can give a metal moments that are too large, or that the real one lacks, and can choose the wrong order."], "structure": {"cell": {"a": 3.927, "b": 7.166, "c": 11.784}, "sites": [["Fe", "4g", 0, 0.2451, 0], ["Fe", "8l", 0, 0.2524, 0.3346], ["Ir", "2b", 0, 0.5, 0.5], ["Pt", "2c", 0.5, 0.5, 0], ["Pt", "4i", 0, 0, 0.167], ["Pt", "4j", 0.5, 0, 0.3339]], "relaxed_in": "r²SCAN", "before_relaxation": {"source": "a calculated one from the Alexandria database", "space_group": "Immm", "cell": {"a": 3.867, "b": 7.484, "c": 11.575}, "sites": [["Fe", "4g", 0, 0.2469, 0], ["Fe", "8l", 0, 0.2515, 0.3347], ["Ir", "2b", 0, 0.5, 0.5], ["Pt", "2c", 0.5, 0.5, 0], ["Pt", "4i", 0, 0, 0.1668], ["Pt", "4j", 0.5, 0, 0.3338]]}}, "values": {"formation_energy_eV_per_atom": -0.305, "energy_above_hull_meV_per_atom": 13, "cohesive_energy_eV_per_atom": 5.6, "band_gap_eV": 0.0, "states_at_fermi_level_per_eV_per_atom": 0.36, "unenhanced_sommerfeld_coefficient_mJ_per_K2_per_mol_of_atoms": 0.85, "density_g_per_cm3": 15.05, "volume_Å3_per_atom": 13.82, "magnetic_order": "antiferromagnetic", "kind_of_order_is_decided_in_this_method": true, "net_moment_μB_per_formula_unit": 0.0, "formation_energy_with_spin_orbit_eV_per_atom": -0.294, "band_gap_with_spin_orbit_eV": 0.0, "states_at_fermi_level_with_spin_orbit_per_eV_per_atom": 0.36, "dimensions_of_bonding": 3, "is_polar": false, "nearest_neighbours_Å": {"Fe–Ir": 2.63, "Fe–Pt": 2.64}, "neighbours": {"Fe1": "2 Ir at 2.63 Å, 6 Pt (2 at 2.64 and 4 at 2.68 Å) and 4 Fe at 2.77 Å [cuboctahedron]", "Fe2": "1 Ir at 2.64 Å, 7 Pt at 2.65 to 2.68 Å and 4 Fe (2 at 2.77 and 2 at 2.80 Å) [cuboctahedron]", "Ir": "8 Fe (4 at 2.63 and 4 at 2.64 Å) and 4 Pt at 2.78 Å [cuboctahedron]", "Pt1": "8 Fe (4 at 2.66 and 4 at 2.68 Å) and 4 Pt at 2.77 Å [cuboctahedron]", "Pt2": "8 Fe (2 at 2.64, 4 at 2.65 and 2 at 2.68 Å), 2 Pt at 2.78 Å and 2 Ir at 2.78 Å [cuboctahedron]", "Pt3": "8 Fe (2 at 2.66, 4 at 2.67 and 2 at 2.68 Å) and 4 Pt (2 at 2.77 and 2 at 2.78 Å) [cuboctahedron]"}, "shortest_distances_of_other_pairs_Å": {"Ir–Ir": 3.93}, "lowest_mixture_of_other_formulas": [{"formula": "FePt", "space_group": "P4/mmm", "share_of_atoms": 0.833, "formation_energy_eV_per_atom": -0.341, "structure_is_from": "the Materials Project"}, {"formula": "FeIr", "space_group": "Pm-3m", "share_of_atoms": 0.167, "formation_energy_eV_per_atom": -0.2, "structure_is_by_analogy": true}], "energy_above_that_mixture_meV_per_atom": 13}, "run_times": {"relaxation_and_ground_state": ["The learned potential PET-OMat, first guess at the structure, which DFT may not use (12 atoms): 10 s on 4 vCPUs (AMD EPYC).", "Our DFT code, r²SCAN single point, 2 runs (12 atoms): 14 s (300 k-points, light settings) and 16 s (48 k-points, spin-polarised) on 4 vCPUs (AMD EPYC).", "Our DFT code, r²SCAN single point, 33 runs (spin-polarised): from 9 s (12 atoms, 300 k-points, light settings) to 52 s (24 atoms, 144 k-points, light settings) on 16 vCPUs (AMD EPYC), summing to 13 min.", "Our DFT code, r²SCAN relaxation, 6 runs (spin-polarised): from 25 s (12 atoms, 288 k-points, 6 steps) to 1.9 min (24 atoms, 320 k-points, 4 steps) on 16 vCPUs (AMD EPYC), summing to 5.7 min.", "Our DFT code, r²SCAN single point with band energies (12 atoms, 640 k-points, bands at 233 k-points, spin-polarised): 64 s on 16 vCPUs (AMD EPYC).", "Our DFT code, r²SCAN single point with density of states (12 atoms, 135 k-points, 1,080-point k-mesh for the density of states, spin-polarised): 20 s on 16 vCPUs (AMD EPYC).", "Our DFT code, r²SCAN+SOC single point with density of states (12 atoms, 135 k-points, 1,080-point k-mesh for the density of states): 2.0 min on 16 vCPUs (AMD EPYC).", "Together these used 5.9 vCPU-hours."]}}